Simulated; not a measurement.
{"material": "amorphous SiO₂/largely crystalline HfO₂ with an oxide layer of 75% Ca and 25% Ti", "family": "dipole layers between amorphous silica and largely crystalline hafnia", "design": {"dopant": "Ti", "codopant": "Ca", "share": 75}, "added_cations_1e14_per_cm2": {"Ca": 5.44, "Ti": 1.81}, "method": "Learned potentials made this structure. NEP89 quenched the two films, and PET-MAD relaxed them, and then, with every mass set to 25 u, melted the middle of the stack at 5000 K, held it at 3200 K for 4.5 ps, cooled it to 1400 K in 9 ps and then to 100 K, and relaxed it. r²SCAN at 500 eV (PAW, Γ point, dipole correction) then relaxed it for up to 12 steps, towards 0.12 eV/Å. Atoms tagged 0 stayed where the potentials put them, and those tagged 2 moved as one body. The undoped stacks' and crystalline oxides' values were calculated beforehand in the DFT code, with the same PAW files. A threshold shift is the vacuum step of a blank, which is the same stack with a layer of HfO₂, less this stack's.", "check_against_measurements": "This method missed its check: for six elements, differences between mean shifts were 0.32 V off, where 0.25 was allowed and predicting no change gives 0.44. That supports a large change's direction, and not its size. The other quantities are unchecked. No measured shift was compared for Ca. Measured with Ti alone, in other stacks: about +0.25 V for 1 nm of its oxide (Maeng et al., Applied Physics Letters 96, 082905, 2010).", "limits": "There is no silicon channel, gate metal or fixed charge, and the layer was put at the interface by hand. The potentials have no explicit long-range electrostatics. PET-MAD's energies favour large dipoles more than r²SCAN's do, so it probably exaggerates differences between layers. The slab's free faces can set its gap. The melt's height is fixed by an assumed volume for each oxide, which the added thickness mostly repeats.", "note": "This is one small glass. Its step scatters from glass to glass by 0.6 to 1.2 V, depending on the layer, so only the mean of many is a prediction. A state's shares are as the DFT code divides it among the atoms, and another division would give other shares.", "zero_of_the_shifts": "The blank only adds HfO₂ to HfO₂, which should shift nothing, yet its vacuum step lies 0.26 ± 0.05 V from that of the stack with no layer, for an unknown cause. So the zero of these shifts is unsure by about that much, and those from the blank were mostly more negative than the measured ones.", "threshold_shift_of_all_cells_V": {"mean": -0.563, "standard_error": 0.072, "cells": 128, "mean_from_the_stack_with_no_layer": -0.298}, "r2SCAN": {"vacuum_step_hafnia_less_silica_eV": -0.843, "slab_gap_eV": 3.627, "highest_filled_state_shares": {"O": 0.95, "Si": 0.0, "Hf": 0.05, "Ca": 0.0, "Ti": 0.0}, "lowest_empty_state_shares": {"O": 0.24, "Si": 0.0, "Hf": 0.07, "Ca": 0.01, "Ti": 0.67}, "threshold_shift_V": -1.156, "largest_force_left_eV_per_angstrom": 0.092, "dopants": {"Ca": {"effective_coordination_number": 4.67, "oxygen_bond_angstrom": 2.334, "share_of_its_oxygens_on_Si": 0.35, "share_of_its_oxygens_on_Hf": 0.58}, "Ti": {"effective_coordination_number": 4.15, "oxygen_bond_angstrom": 1.854, "share_of_its_oxygens_on_Si": 0.22, "share_of_its_oxygens_on_Hf": 0.56}}, "Si_O_Si_bridges": 44, "oxygens_on_one_Si": 8, "O_O_bonds": 0}, "HSE06_on_that_structure": {"vacuum_step_hafnia_less_silica_eV": -0.927, "slab_gap_eV": 4.882}, "structure_from_the_learned_potentials": {"cell_angstrom": [10.5, 10.5, 29.0], "elements": "O O O O Si O O Si O O O Si O O Si O O Si O O O O O O O O O O Si O Si O Si O O Si O Si O O O O Si O Si O O Si O O Si Si Si O O Si O O O O O Si Si O Si Si O Si Si Si O O O O O O O O O O O Hf Hf O Hf Hf O O O O O O O O O O O O O Hf O Hf O Hf O O O Hf O O O O Hf O O O O O Hf O Hf O Hf Hf Hf Hf Hf Hf Hf Hf O O O Hf Hf O O Hf O O O Hf O Hf Ca O Ca Ca Ca O O O Ca O Ca O O O Ti O O Ti", "tags": "101111010100111100110011010010011000100010010101010101110000000101001001112111112221212111222121222222121211122211112212112111112122122222221112111111111111111111", "positions_angstrom": [[0.796, 1.321, 10.507], [8.316, 8.392, 5.674], [5.955, 3.658, 10.992], [0.933, 8.416, 13.888], [0.609, 0.352, 11.839], [8.06, 4.994, 12.261], [6.318, 6.711, 5.495], [6.406, 2.184, 11.555], [1.421, 1.264, 5.749], [5.67, 1.854, 12.95], [6.534, 1.057, 6.174], [5.37, 5.598, 6.187], [4.288, 9.448, 10.497], [4.211, 5.262, 9.942], [8.477, 9.213, 11.708], [2.164, 3.102, 13.428], [9.181, 1.003, 5.815], [1.27, 0.757, 9.046], [7.499, 10.054, 12.63], [10.146, 3.799, 12.849], [0.269, 9.429, 5.95], [5.67, 9.144, 5.982], [8.227, 7.673, 12.295], [3.222, 7.549, 9.022], [2.613, 5.385, 7.79], [6.288, 6.383, 11.111], [7.86, 4.992, 8.351], [8.038, 2.604, 7.532], [5.221, 5.088, 11.185], [3.978, 0.631, 5.95], [2.709, 4.539, 6.406], [8.961, 6.28, 10.178], [2.831, 8.687, 10.084], [3.137, 3.019, 6.703], [5.168, 0.045, 8.247], [8.206, 8.943, 8.574], [1.662, 9.688, 9.565], [0.126, 0.5, 6.333], [1.202, 4.577, 5.814], [2.591, 0.856, 8.119], [3.752, 1.476, 10.396], [9.595, 8.329, 7.996], [6.825, 8.054, 6.257], [4.461, 5.229, 12.602], [2.78, 1.459, 6.618], [6.25, 0.984, 10.455], [8.992, 4.563, 6.012], [7.911, 6.355, 11.413], [10.44, 6.802, 6.021], [8.004, 2.365, 11.99], [10.389, 5.257, 6.494], [2.179, 8.573, 12.883], [3.793, 6.082, 8.631], [10.015, 9.694, 11.641], [9.423, 3.756, 10.271], [8.926, 3.69, 11.829], [3.939, 5.173, 5.518], [8.042, 10.459, 8.009], [7.034, 8.044, 7.886], [0.086, 0.824, 7.945], [4.993, 6.322, 7.588], [9.786, 8.22, 6.38], [7.77, 4.099, 7.002], [8.008, 9.009, 10.158], [9.235, 4.966, 9.221], [4.807, 0.449, 9.817], [6.305, 4.276, 6.343], [5.329, 0.082, 6.624], [0.593, 2.772, 13.635], [7.97, 1.132, 6.897], [10.423, 5.112, 8.129], [2.226, 7.9, 11.389], [4.662, 7.098, 19.833], [9.94, 0.025, 19.876], [5.752, 7.056, 23.45], [9.495, 6.894, 15.951], [4.805, 2.111, 17.765], [10.135, 8.637, 17.76], [4.654, 0.011, 19.857], [2.19, 2.324, 17.338], [8.515, 1.804, 21.688], [1.795, 8.801, 23.077], [4.381, 0.052, 21.978], [4.802, 8.62, 17.631], [9.628, 3.554, 21.977], [5.873, 1.723, 19.389], [5.793, 5.299, 21.494], [0.125, 1.317, 13.028], [7.665, 2.688, 16.346], [7.443, 5.321, 17.654], [8.194, 7.05, 23.503], [2.942, 0.052, 23.501], [3.266, 5.302, 21.689], [0.526, 2.723, 15.234], [0.501, 7.054, 23.449], [4.68, 3.579, 19.91], [5.752, 3.552, 23.452], [0.544, 8.8, 21.492], [2.943, 3.552, 23.505], [1.794, 5.302, 23.077], [8.194, 0.051, 23.501], [7.047, 8.801, 23.078], [7.186, 7.174, 19.401], [1.795, 1.8, 23.077], [1.824, 0.021, 18.918], [0.543, 5.302, 21.491], [9.9, 3.572, 19.852], [3.346, 6.973, 18.19], [4.777, 5.306, 17.93], [3.265, 1.803, 21.688], [8.517, 8.801, 21.688], [8.514, 5.303, 21.687], [8.818, 6.935, 17.872], [1.943, 3.457, 19.655], [2.263, 8.08, 16.89], [1.94, 7.212, 19.561], [8.193, 3.553, 23.504], [5.793, 1.794, 21.495], [6.191, 5.346, 19.371], [0.542, 1.793, 21.493], [3.705, 5.825, 14.346], [3.813, 4.107, 15.513], [7.045, 1.8, 23.079], [5.98, 8.864, 19.375], [0.818, 7.43, 15.608], [0.742, 5.238, 19.401], [0.744, 1.756, 19.315], [8.704, 3.507, 17.89], [4.38, 3.553, 21.981], [3.425, 3.646, 18.286], [2.943, 7.052, 23.502], [5.793, 8.8, 21.494], [2.233, 5.304, 17.904], [9.631, 0.053, 21.976], [7.046, 5.302, 23.079], [3.265, 8.802, 21.688], [0.502, 3.554, 23.447], [4.38, 7.054, 21.978], [5.753, 0.053, 23.45], [0.501, 0.052, 23.449], [3.215, 1.181, 15.109], [0.734, 8.891, 19.389], [9.982, 5.148, 17.841], [9.631, 7.053, 21.976], [3.492, 1.549, 12.644], [2.036, 10.2, 12.398], [3.389, 0.227, 17.264], [5.655, 8.613, 12.733], [6.052, 4.282, 16.16], [9.901, 1.871, 17.875], [1.835, 5.968, 14.823], [7.168, 3.367, 19.254], [7.141, 1.01, 14.354], [5.93, 9.537, 14.942], [8.82, 10.439, 17.774], [7.431, 8.429, 17.101], [7.026, 0.084, 18.995], [3.556, 8.02, 13.564], [5.925, 8.248, 16.13], [5.327, 6.629, 15.324], [9.887, 6.956, 19.77], [2.444, 2.694, 15.478]]}, "structure_after_r2SCAN": {"cell_angstrom": [10.5, 10.5, 29.0], "elements": "O O O O Si O O Si O O O Si O O Si O O Si O O O O O O O O O O Si O Si O Si O O Si O Si O O O O Si O Si O O Si O O Si Si Si O O Si O O O O O Si Si O Si Si O Si Si Si O O O O O O O O O O O Hf Hf O Hf Hf O O O O O O O O O O O O O Hf O Hf O Hf O O O Hf O O O O Hf O O O O O Hf O Hf O Hf Hf Hf Hf Hf Hf Hf Hf O O O Hf Hf O O Hf O O O Hf O Hf Ca O Ca Ca Ca O O O Ca O Ca O O O Ti O O Ti", "tags": "101111010100111100110011010010011000100010010101010101110000000101001001112111112221212111222121222222121211122211112212112111112122122222221112111111111111111111", "positions_angstrom": [[0.824, 1.318, 10.514], [8.316, 8.392, 5.674], [6.07, 3.626, 10.868], [1.063, 8.453, 13.873], [0.653, 0.342, 11.849], [8.101, 4.98, 12.271], [6.318, 6.711, 5.495], [6.487, 2.167, 11.502], [1.421, 1.264, 5.749], [5.75, 1.877, 12.899], [6.534, 1.057, 6.174], [5.37, 5.598, 6.187], [4.277, 9.491, 10.49], [4.24, 5.229, 9.905], [8.554, 9.193, 11.687], [2.209, 3.039, 13.284], [9.181, 1.003, 5.815], [1.27, 0.757, 9.046], [7.596, 10.079, 12.571], [10.194, 3.781, 12.828], [0.269, 9.429, 5.95], [5.67, 9.144, 5.982], [8.25, 7.666, 12.285], [3.252, 7.556, 9.017], [2.613, 5.385, 7.79], [6.341, 6.343, 11.054], [7.86, 4.992, 8.351], [8.038, 2.604, 7.532], [5.3, 5.033, 11.098], [3.978, 0.631, 5.95], [2.709, 4.539, 6.406], [8.997, 6.275, 10.182], [2.835, 8.698, 10.064], [3.137, 3.019, 6.703], [5.168, 0.045, 8.247], [8.206, 8.943, 8.574], [1.661, 9.682, 9.535], [0.126, 0.5, 6.333], [1.202, 4.577, 5.814], [2.591, 0.856, 8.119], [3.816, 1.553, 10.291], [9.595, 8.329, 7.996], [6.825, 8.054, 6.257], [4.55, 5.097, 12.515], [2.78, 1.459, 6.618], [6.293, 0.94, 10.438], [8.992, 4.563, 6.012], [7.948, 6.339, 11.414], [10.44, 6.802, 6.021], [8.075, 2.344, 11.953], [10.389, 5.257, 6.494], [2.285, 8.593, 12.844], [3.793, 6.082, 8.631], [10.097, 9.649, 11.628], [9.444, 3.751, 10.253], [8.974, 3.683, 11.813], [3.939, 5.173, 5.518], [8.042, 10.459, 8.009], [7.034, 8.044, 7.886], [0.086, 0.824, 7.945], [4.993, 6.322, 7.588], [9.786, 8.22, 6.38], [7.77, 4.099, 7.002], [8.044, 8.99, 10.156], [9.235, 4.966, 9.221], [4.837, 0.463, 9.793], [6.305, 4.276, 6.343], [5.329, 0.082, 6.624], [0.652, 2.759, 13.6], [7.97, 1.132, 6.897], [10.423, 5.112, 8.129], [2.241, 7.905, 11.362], [5.151, 6.85, 19.467], [10.427, -0.25, 19.48], [6.26, 6.815, 23.072], [9.671, 6.728, 15.615], [5.198, 1.843, 17.399], [10.626, 8.35, 17.342], [5.153, -0.233, 19.486], [2.513, 2.108, 17.098], [9.022, 1.564, 21.31], [2.302, 8.56, 22.698], [4.889, -0.188, 21.599], [5.189, 8.417, 17.347], [10.136, 3.314, 21.599], [6.332, 1.482, 19.01], [6.301, 5.058, 21.116], [0.143, 1.284, 13.052], [8.028, 2.588, 15.895], [7.863, 5.107, 17.286], [8.702, 6.81, 23.124], [3.45, -0.189, 23.123], [3.773, 5.062, 21.311], [0.693, 2.772, 15.198], [1.009, 6.813, 23.07], [5.18, 3.353, 19.527], [6.26, 3.311, 23.074], [1.052, 8.56, 21.113], [3.45, 3.311, 23.126], [2.302, 5.061, 22.698], [8.701, -0.189, 23.122], [7.554, 8.56, 22.7], [7.654, 6.9, 19.103], [2.302, 1.559, 22.698], [2.297, -0.205, 18.556], [1.05, 5.062, 21.112], [10.387, 3.344, 19.444], [3.791, 6.743, 17.885], [5.223, 5.068, 17.571], [3.773, 1.563, 21.31], [9.024, 8.561, 21.309], [9.022, 5.062, 21.308], [9.188, 6.69, 17.589], [2.433, 3.242, 19.342], [2.675, 7.87, 16.641], [2.417, 6.966, 19.268], [8.701, 3.313, 23.126], [6.3, 1.553, 21.116], [6.639, 5.082, 19.011], [1.05, 1.552, 21.114], [3.872, 5.755, 14.237], [4.046, 3.974, 15.316], [7.553, 1.56, 22.7], [6.477, 8.638, 19.009], [1.006, 7.323, 15.49], [1.198, 5.006, 19.036], [1.2, 1.549, 18.929], [9.167, 3.293, 17.431], [4.887, 3.313, 21.602], [3.883, 3.418, 17.947], [3.45, 6.811, 23.124], [6.301, 8.559, 21.116], [2.68, 5.077, 17.574], [10.139, -0.188, 21.597], [7.553, 5.061, 22.7], [3.773, 8.561, 21.309], [1.01, 3.313, 23.068], [4.888, 6.813, 21.599], [6.26, -0.188, 23.072], [1.009, -0.188, 23.07], [3.366, 1.089, 14.807], [1.242, 8.654, 19.015], [10.423, 4.968, 17.463], [10.139, 6.812, 21.597], [3.581, 1.558, 12.495], [2.105, 10.216, 12.346], [3.786, -0.015, 16.858], [5.718, 8.708, 12.617], [6.447, 4.237, 15.743], [10.275, 1.612, 17.532], [1.998, 5.877, 14.588], [7.645, 3.105, 18.808], [7.31, 1.03, 14.278], [6.141, 9.489, 14.83], [9.29, 10.166, 17.428], [7.779, 8.274, 16.934], [7.512, -0.115, 18.642], [3.689, 8.044, 13.461], [6.299, 8.101, 15.887], [5.596, 6.537, 15.081], [10.364, 6.746, 19.403], [2.647, 2.606, 15.277]]}, "run_times": ["melt and quench of 2 cells with the learned potential PET-MAD, 64 runs (162 atoms): 3,599 to 6,695 s each on 4 vCPUs (AMD EPYC, Intel Xeon).", "r²SCAN relaxation, 128 runs (162 atoms): 122 to 796 s each on 16 vCPUs (AMD EPYC, Intel Xeon).", "HSE06 single point, 4 runs (162 atoms): 448 to 781 s each on 16 vCPUs (AMD EPYC, Intel Xeon)."]}